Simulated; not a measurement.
{"formula": "Ca2ZnGa", "space_group": "P4/mmm", "property": "orbital make-up of the electronic states", "method": {"name": "r²SCAN, with Löwdin's projections of the states", "program": "our DFT code", "known_error": "In our tests on 61 crystals, our DFT code and VASP agreed within 0.05 eV on a centre and 1 point on a share nine times in ten, but another choice of orbitals often changes a share by 10 to 60% of itself, and typically moves a centre by 0.1 eV, or by 0.3 for an early metal's d and 0.7 for a metal's p."}, "notes": ["Our DFT code projects the states on free atoms' orbitals, made orthogonal by Löwdin's method, and our own script averages over energy, so counts and shares are approximate.", "A shell's centre is the mean energy of the middle 80% of its filled states, over all its element's atoms, and its marks are the means around their 10% and 90% points. Its count includes its share of the bonds, so a formally empty shell has one too.", "In our tests against measurement (in arXiv:1505.05245 and arXiv:2007.11150), r²SCAN put the d states of Zn and Cd 1.6 to 3.2 eV too high.", "Energies are from the Fermi level, and states are counted down to −17 eV. A shell may have gaps between its marks, so its centre is a mean and needn't be a level. Weight in a distant band can pull a mark far out, and the centre too.", "Densities of states are of both spins, and are converged to about 5%, except beside narrow peaks and in dips. Those at the Fermi level are averaged over about 0.1 eV, so beside a steep edge they take in its tail.", "The rest of the states lies in shells that aren't named, such as most elements' outer s, or in no orbital, as between the atoms. Most metals' empty p shells aren't projected on, so their neighbours' counts and shares take in part of that weight.", "The empty d shell of Ca is projected on for the shares, and not for the counts.", "The d shell of Ca is wide enough to take in part of the neighbours' states, so its weight at the Fermi level can be too high."], "caution": "The crystal's structure or ground state is in some doubt; see the notes after the results.", "structure": {"cell": {"a": 3.635, "c": 7.37}, "sites": [["Ca", "2g", 0, 0, 0.2503], ["Zn", "1c", 0.5, 0.5, 0], ["Ga", "1d", 0.5, 0.5, 0.5]], "relaxed_in": "r²SCAN", "starting_structure": "a calculated one from the Alexandria database"}, "values": {"filled_shells": {"Zn 3d": {"electrons_per_atom": 10.0, "centre_eV": -7.16, "lower_mark_eV": -7.2, "upper_mark_eV": -7.1}, "Ga 4s": {"electrons_per_atom": 1.7, "centre_eV": -5.77, "lower_mark_eV": -7.1, "upper_mark_eV": -3.0}, "Ga 4p": {"electrons_per_atom": 3.0, "centre_eV": -1.34, "lower_mark_eV": -3.9, "upper_mark_eV": -0.3}}, "states_at_the_fermi_level_per_eV_per_atom": 0.51, "mean_states_per_eV_per_atom_in_ranges_from_the_fermi_level": {"−1.5 to 0 eV": 0.62, "−0.3 to 0 eV": 0.55, "0 to 0.3 eV": 0.51, "0 to 1.5 eV": 0.43}, "shares_at_the_fermi_level_percent": {"Ca 3d": 43, "Ga 4p": 34, "Ga 4s": 2, "the rest": 21}, "states_at_the_fermi_level_per_eV_per_atom_of_its_element": {"Ca 3d": 0.43, "Zn 3d": 0.006, "Ga 4s": 0.043, "Ga 4p": 0.69}}, "ground_state": {"method": "r²SCAN", "program": "our DFT code", "energy_above_hull_meV_per_atom": 47, "magnetic_order": "none"}, "notes_on_the_results": {"notes": ["Within 1.5 eV of the Fermi level the density of states, per eV and atom and averaged over about 0.1 eV, is highest (0.79) at −0.95 eV. It stays above half of that from −1.58 to +0.33 eV, which reaches beyond those 1.5 eV. Within 1.5 eV of the Fermi level it is lowest (0.37) at +0.45 eV.", "The remaining notes are on the crystal's structure and ground state.", "Another structure of this formula, one from the Materials Project in space group Fm-3m, lies 15 meV per atom below the crystal."]}, "run_times": {"this_property": ["Our DFT code, r²SCAN single point with density of states, 2 runs (4 atoms, 500 k-points, 2,916-point k-mesh for the density of states): 57 to 59 s each on 4 vCPUs (Intel Xeon).", "Of these, the runs added for the analysis of the shells (methods run: r²SCAN) used 3.8 vCPU-minutes.", "Of these, the runs added for the analysis of the Fermi level (methods run: r²SCAN) used 3.9 vCPU-minutes.", "A calculation may also rest on runs that weren't added for it."]}}